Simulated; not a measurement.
{"formula": "SrRhIrAs2", "space_group": "I-4m2", "property": "plasma frequency and Fermi velocity", "method": {"name": "r²SCAN", "program": "The DFT code and BoltzTraP2 26.3.1", "known_error": "In our tests on 28 metals, its plasma frequencies missed the measured ones by 13% in the median and were mostly too high, most of all in the magnets Fe and FeSn, at 1.7 and 2.6 times the measured."}, "notes": ["BoltzTraP2 interpolated the bands from 187 irreducible k-points. The sums over the Fermi surface are at 300 K, without spin–orbit coupling. The plasma frequency is Drude's, unscreened. All electrons are taken to have one mean free path λ, which isn't calculated. Correlations that make electrons heavier are left out."], "values": {"plasma_frequency_eV": 4.31, "rms_fermi_velocity_1e5_m_per_s": 5.92, "resistivity_times_mean_free_path_1e-16_ohm_m2": 16.3, "lowest_plasma_frequency_eV": 4.18, "highest_plasma_frequency_eV": 4.54, "resistivity_times_mean_free_path_along_best_axis_1e-16_ohm_m2": 14.9, "resistivity_times_mean_free_path_along_worst_axis_1e-16_ohm_m2": 17.1}, "structure": {"cell": {"a": 4.042, "c": 12.282}, "sites": [["Sr", "2a", 0, 0, 0], ["Rh", "2c", 0, 0.5, 0.25], ["Ir", "2d", 0, 0.5, 0.75], ["As", "4e", 0, 0, 0.3633]], "relaxed_in": "r²SCAN", "starting_structure": "a calculated one from the Alexandria database"}, "ground_state": {"method": "r²SCAN", "program": "dft", "energy_above_hull_meV_per_atom": 7, "magnetic_order": "none"}, "notes_on_the_results": {"notes": ["The plasma frequency is 4.18 eV in the ab plane and 4.54 along c, with a root mean square of 4.31. On their own k-mesh, these sums have 0.41 states per eV and atom at the Fermi level.", "The resistivity times λ is 17.1 × 10⁻¹⁶ Ω m² in the ab plane and 14.9 along c, with a harmonic mean of 16.3."]}, "run_times": {"this_property": ["r²SCAN single point with band energies, 3 runs (5 atoms, 512 k-points): from 16 s (bands at 87 k-points) to 40 s (bands at 320 k-points) on 4 vCPUs (AMD EPYC), summing to 83 s.", "BoltzTraP2, band interpolation and Boltzmann transport, 2 runs (5 atoms, 3 bands): 4 s (87 irreducible k-points) and 5 s (187 irreducible k-points) on 4 vCPUs (AMD EPYC).", "Together these used 6.1 vCPU-minutes."]}}